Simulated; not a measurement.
{"conductor": "NiSi2 (fluorite)", "grain_boundary": "asymmetric 43.2° boundary (5 -8 4)/(-10 -2 1) (Σ35)", "series": ["Asymmetric high-angle grain boundaries in NiSi2 (fluorite)", "The asymmetric 43.2° boundary (5 -8 4)/(-10 -2 1) (Σ35) in cubic conductors"], "method_of_the_energies": "Plane-wave PAW DFT in our DFT code, at 0 K, without vibrations or spin–orbit coupling. The periodic cell has 345 atoms, and two boundaries about 16 Å apart, which an inversion makes alike. r²SCAN relaxed its atoms (to 0.015 eV/Å, on a coarser mesh, and without the program's test for saddles) and its third vector. The energies are single points on a mesh of 16 k-points in the whole zone, in a single layer along the normal, with a Gaussian smearing of 0.15 eV extrapolated to none, and with the search for lower electronic states on. Those in PBEsol and RPBE are on r²SCAN's structures, scaled evenly to each method's own bulk volume. The plane waves fade out smoothly around 480 eV in r²SCAN, 450 eV in PBEsol and 450 eV in RPBE. The boundary's energy is the excess over the perfect crystal, on the same k-points in the plane, so that much of their error cancels.", "method_of_the_resistance": "Landauer transmission at zero bias between two semi-infinite perfect crystals, from plane-wave PAW DFT in our DFT code, in r²SCAN, PBEsol and LAK (the meta-GGA of Lebeda, Aschebrock and Kümmel), all on one structure. The junction's potential comes from a slab of 516 atoms, with about 15 Å or more of each crystal, k-points that span 38 Å or more, a Gaussian smearing of 0.1 eV and no search for lower electronic states. Each crystal's potential comes from a bulk run of its own. The plane waves fade out smoothly around 480 eV in r²SCAN, 360 eV in PBEsol and 570 eV in LAK. The conductance per area, G, is averaged over the electrons' energies at 300 K, with the atoms at rest, and is summed over 42 inequivalent k-points in r²SCAN, on a fixed mesh of 10×8. With G₁ and G₂ the perfect crystals' ballistic conductances, the specific resistance is 1/G − (1/G₁ + 1/G₂)/2, a formula that takes the arriving electrons' directions to be randomised. 1 fΩ m² is 10⁻¹⁵ Ω m². The junction is one boundary of the periodic cell, cut midway to the next on each side, and not relaxed again. The program's second, refined self-consistent run was left out.", "structure_found_by": "Learned potentials only proposed the structures. 4 independent searches, and one more from their best, made 8,034 trials on the learned PET-MAD-XS, many with annealing, that varied the grains' slide and the boundary's number of atoms, and exchanged unlike atoms, at the crystal's own composition. The learned PET-MAD ranked the best, and another learned potential annealed the lowest again. r²SCAN relaxed 31 candidates, and this is the lowest that ended soundly, as the relaxation's mesh ranked them. No larger repeat was tried, and the search kept the boundary to a layer about 10 Å thick.", "tests": "These tests began from our usual meshes, which have a single layer of k-points along the normal. We tested one randomly drawn high-angle boundary in each of nine conductors, in r²SCAN. Grains about 1.7 times as thick changed the energy by at most 3%. Outside MoSi2, they changed the resistance by 4% in Cu and by under 2% in the rest. In six, 18 Å of each crystal in place of 11, and a finer sum over k-points, each changed the resistance by under 1%. MoSi2's changed by 7% with a longer slab and by 2% with a finer sum. Searches twice as long, from other seeds, changed the energy by at most 1.9% for eight boundaries in elemental metals and eight in compounds, but two of their resistances by 5 and 9%. For one boundary each in CoAl, RhAl, IrAl, NiSi and NiSi2, 22 Å of each crystal in place of 15 changed the resistance by at most 0.4%, though a crystal's potential had strayed by up to 0.5 eV. On 15 ordered grain boundaries in 11 conductors, 25 Å of each crystal in the slab changed the resistance by at most 0.5%. As a second code, SIESTA with TBtrans repeated 21 of our smaller general boundaries and faults in PBEsol, on the same structures and by the same formula. Of those, 9 had guests, and all were drawn at random. Our DFT code's whole resistance differed from SIESTA's by a median 0.9%, and by at most 19%.", "lab_check": "We found no usable measurement of the resistance of a boundary or fault in such a compound. On elemental metals' clean boundaries this method missed its lab check, as in earlier studies, since real polycrystals resisted up to several times as much. These energies haven't been compared with measurements.", "geometry": {"chosen": "At random, from the boundaries with unlike planes on the two sides that fit a small periodic cell, are turned by over 15° and lie over 10° from a symmetric one, leaving out those near Σ3 to Σ11. It stands for a general boundary, but isn't a draw from a real film's.", "lower grain": {"plane": "(5 -8 4)", "along_x": "[0 -1 -2]"}, "upper grain": {"plane": "(-10 -2 1)", "along_x": "[0 -1 -2]"}, "disorientation_deg": 43.2, "that_smallest_equivalent_rotation's_axis_from_the_boundary's_normal_deg": 38, "sigma": 35, "largest_strain_of_either_grain_in_the_plane_percent": 0.0, "r²SCAN_lattice_constants_A": [5.386, 5.386, 5.386]}, "doubts": ["Some of these results are doubtful; see the notes after them."], "energy_J_m2": {"r²SCAN": 1.11, "PBEsol": 1.12, "RPBE": 0.95}, "resistance": {"r²SCAN": {"specific_resistance_fOhm_m2": 4.71, "conductance_per_fOhm_m2": 0.1524, "perfect_crystal's_ballistic_conductance_per_fOhm_m2": {"lower grain": 0.561, "upper grain": 0.52}, "percent_of_channels_reflected": {"lower grain": 72.8, "upper grain": 70.7}, "percent_that_must_reflect_for_want_of_a_channel_at_the_same_wavevector_of_this_cell": {"lower grain": 10.0, "upper grain": 3.0}, "change_in_the_resistance_on_every_other_k_point_percent": 1.4}, "PBEsol": {"specific_resistance_fOhm_m2": 3.91, "conductance_per_fOhm_m2": 0.1775, "perfect_crystal's_ballistic_conductance_per_fOhm_m2": {"lower grain": 0.606, "upper grain": 0.554}, "percent_of_channels_reflected": {"lower grain": 70.7, "upper grain": 68.0}, "percent_that_must_reflect_for_want_of_a_channel_at_the_same_wavevector_of_this_cell": {"lower grain": 10.0, "upper grain": 2.0}, "change_in_the_resistance_on_every_other_k_point_percent": -0.2}, "LAK": {"specific_resistance_fOhm_m2": 5.25, "conductance_per_fOhm_m2": 0.1393, "perfect_crystal's_ballistic_conductance_per_fOhm_m2": {"lower grain": 0.54, "upper grain": 0.5}, "percent_of_channels_reflected": {"lower grain": 74.2, "upper grain": 72.1}, "percent_that_must_reflect_for_want_of_a_channel_at_the_same_wavevector_of_this_cell": {"lower grain": 11.0, "upper grain": 3.0}, "change_in_the_resistance_on_every_other_k_point_percent": 0.1}}, "its_range_across_methods_as_percent_of_their_mean": 29.1, "resistivity_that_one_such_boundary_across_a_line_every_10_nm_would_add_uOhm_cm": {"r²SCAN": 47.1, "PBEsol": 39.1, "LAK": 52.5}, "resistance_over_that_of_a_wall_that_scatters_every_electron_at_random": {"r²SCAN": 2.5, "PBEsol": 2.3, "LAK": 2.7}, "copper_by_the_same_methods": {"of": "the same boundary", "specific_resistance_fOhm_m2": {"r²SCAN": 0.178, "PBEsol": 0.177, "LAK": 0.183}, "this_one's_over_that": {"r²SCAN": 26, "PBEsol": 22, "LAK": 29}}, "another_form_of_this_boundary": {"about": "In r²SCAN, the highest form on which one of the searches ended, as the relaxation's mesh ranked them.", "energy_J_m2": 1.15, "specific_resistance_fOhm_m2": 4.32}, "the_boundary": {"about": "In r²SCAN, against the perfect crystal with as many atoms. An atom is disturbed if its dozen or so nearest neighbours lie, as a root mean square, over 0.23 Å from their places on either side, where one of the wrong element counts as missing.", "repeat's_area_A2": 148.6, "excess_volume_A3_per_A2": 0.43, "disturbed_atoms_per_nm2": 55.2, "thickness_of_their_layer_A": 8.6, "change_in_pairs_within_2.51_A_per_nm2": {"Si–Si": 11.4, "Si–Ni": -20.2, "Ni–Ni": 0.7}, "shortest_distances_A": {"Si–Si": {"here": 2.27, "in_the_bulk": 2.69}, "Si–Ni": {"here": 2.23, "in_the_bulk": 2.33}, "Ni–Ni": {"here": 2.49, "in_the_bulk": 3.81}}, "roomiest_hole's_distance_to_its_atoms_A": {"here": 2.46, "in_the_bulk": 2.33}}, "structure": {"repeat_in_the_plane_A": [[12.0437, 0.0, 0.0], [6.0218, 12.3411, 0.0]], "lower_crystal": {"fills_the_heights_below_A": -0.066, "vectors_A": [[-12.0437, 0.0, 0.0], [-6.0218, -12.3411, 0.0], [2.4087, 2.9384, 0.2628]], "atoms_A": [["Ni", 7.828, 4.701, -0.131], ["Si", 6.022, 6.171, 0.0], ["Si", 2.409, 9.109, 0.263]]}, "atoms_between_A": [["Si", 6.028, 6.169, -0.015], ["Si", 12.037, 6.172, 0.015], ["Ni", 10.23, 7.647, 0.167], ["Si", 8.433, 9.131, 0.278], ["Si", 14.445, 9.123, 0.326], ["Ni", 12.628, 10.587, 0.439], ["Si", 10.829, 12.067, 0.514], ["Si", 16.862, 12.05, 0.541], ["Ni", 9.031, 1.17, 0.656], ["Si", 13.24, 2.637, 0.735], ["Si", 7.23, 2.642, 0.765], ["Ni", 11.432, 4.102, 0.883], ["Si", 3.598, 5.59, 1.02], ["Si", 9.634, 5.571, 1.03], ["Ni", 13.834, 7.046, 1.194], ["Si", 12.04, 8.522, 1.332], ["Si", 6.005, 8.538, 1.339], ["Ni", 16.256, 10.013, 1.511], ["Si", 8.421, 11.48, 1.569], ["Si", 14.446, 11.475, 1.617], ["Ni", 0.606, 0.604, 1.712], ["Si", 4.821, 2.074, 1.797], ["Si", 10.836, 2.056, 1.838], ["Ni", 3.006, 3.523, 1.869], ["Si", 7.205, 5.002, 2.075], ["Si", 13.233, 4.973, 2.079], ["Ni", 5.388, 6.457, 2.192], ["Si", 15.635, 7.936, 2.38], ["Si", 9.613, 7.95, 2.403], ["Ni", 7.804, 9.451, 2.491], ["Si", 12.021, 10.909, 2.665], ["Si", 5.999, 10.925, 2.706], ["Ni", 4.189, 0.054, 2.723], ["Si", 8.418, 1.477, 2.889], ["Si", 2.381, 1.523, 2.913], ["Ni", 6.625, 2.954, 2.98], ["Si", 4.79, 4.399, 3.108], ["Si", 10.793, 4.407, 3.129], ["Ni", 8.996, 5.879, 3.224], ["Si", 7.208, 7.364, 3.336], ["Si", 13.194, 7.336, 3.406], ["Ni", 11.425, 8.845, 3.532], ["Si", 9.625, 10.334, 3.636], ["Si", 15.648, 10.303, 3.785], ["Ni", 13.838, 11.798, 3.821], ["Si", 5.998, 0.906, 3.922], ["Si", 12.033, 0.938, 3.995], ["Ni", 10.214, 2.344, 4.014], ["Si", 2.392, 3.814, 4.121], ["Si", 8.435, 3.822, 4.209], ["Ni", 12.586, 5.25, 4.247], ["Si", 4.756, 6.767, 4.456], ["Si", 10.839, 6.741, 4.476], ["Ni", 14.993, 8.209, 4.574], ["Si", 13.248, 9.729, 4.714], ["Si", 7.159, 9.764, 4.772], ["Ni", 17.428, 11.255, 4.935], ["Si", 3.536, 0.383, 4.979], ["Si", 9.587, 0.371, 5.093], ["Ni", 1.753, 1.869, 5.132], ["Si", 5.998, 3.249, 5.227], ["Ni", 4.173, 4.669, 5.289], ["Si", 14.404, 6.079, 5.388], ["Si", 11.901, 3.386, 5.451], ["Ni", 6.578, 7.664, 5.457], ["Si", 8.36, 6.205, 5.487], ["Si", 10.809, 9.194, 5.771], ["Ni", 9.035, 10.646, 5.777], ["Si", 4.785, 9.112, 5.856], ["Ni", 5.358, 1.186, 6.042], ["Si", 7.277, 12.115, 6.098], ["Si", 13.266, 12.105, 6.111], ["Si", 9.698, 2.736, 6.328], ["Si", 6.023, 5.555, 6.328], ["Ni", 7.838, 4.123, 6.367], ["Ni", 10.109, 7.142, 6.552], ["Si", 3.623, 2.741, 6.566], ["Si", 8.338, 8.596, 6.697], ["Si", 14.052, 8.081, 6.756], ["Ni", 12.623, 5.99, 6.776], ["Ni", 12.743, 10.029, 6.886], ["Si", 10.875, 11.477, 7.04], ["Si", 17.02, 11.859, 7.236], ["Ni", 8.99, 0.709, 7.299], ["Si", 7.023, 2.105, 7.309], ["Si", 13.271, 2.596, 7.33], ["Si", 2.389, 4.839, 7.728], ["Si", 11.839, 8.109, 7.763], ["Si", 8.693, 5.489, 8.034], ["Ni", 1.208, 0.508, 8.28], ["Si", 10.984, 5.927, 8.338], ["Si", 5.594, 6.517, 8.339], ["Ni", 4.959, 1.701, 8.448], ["Si", 4.785, 9.723, 8.453], ["Si", 15.53, 7.59, 8.478], ["Ni", 8.717, 3.038, 8.584], ["Si", 7.01, 8.712, 8.693], ["Si", 13.989, 11.13, 8.749], ["Ni", 12.434, 4.21, 8.907], ["Si", 10.331, 9.968, 9.018], ["Si", 8.117, 10.964, 9.268], ["Ni", 3.795, 5.485, 9.403], ["Si", 11.652, 12.095, 9.446], ["Si", 9.263, 0.976, 9.582], ["Si", 17.616, 12.121, 9.594], ["Si", 3.138, 0.98, 9.596], ["Ni", 7.438, 6.633, 9.644], ["Si", 6.805, 2.213, 9.812], ["Si", 12.841, 2.15, 9.863], ["Ni", 11.094, 7.87, 9.867], ["Ni", 14.956, 9.241, 9.979], ["Si", 4.432, 3.347, 10.007], ["Si", 10.505, 3.392, 10.018], ["Si", 8.082, 4.514, 10.336], ["Si", 14.068, 4.58, 10.438], ["Ni", 6.293, 10.13, 10.485], ["Si", 11.691, 5.748, 10.652], ["Si", 5.635, 5.715, 10.739], ["Ni", 9.878, 11.376, 10.8], ["Ni", 7.467, 0.196, 10.846], ["Si", 15.261, 7.058, 10.948], ["Si", 9.273, 6.991, 10.955], ["Si", 12.997, 8.254, 11.06], ["Ni", 11.036, 1.359, 11.147], ["Si", 6.871, 8.073, 11.308], ["Ni", 2.602, 2.497, 11.33], ["Si", 10.488, 9.27, 11.555], ["Ni", 6.255, 3.653, 11.576], ["Si", 16.533, 9.309, 11.581], ["Si", 14.154, 10.502, 11.715], ["Ni", 9.883, 4.854, 11.818], ["Si", 8.076, 10.483, 11.866], ["Si", 11.721, 11.686, 12.075], ["Si", 17.703, 11.655, 12.109], ["Ni", 13.464, 6.127, 12.113], ["Si", 9.241, 0.48, 12.298], ["Si", 3.235, 0.528, 12.345], ["Ni", 5.016, 7.214, 12.471], ["Si", 6.854, 1.65, 12.535], ["Si", 0.817, 1.662, 12.543], ["Si", 4.433, 2.818, 12.724], ["Ni", 8.665, 8.417, 12.759], ["Si", 10.456, 2.842, 12.775], ["Ni", 12.338, 9.623, 12.938], ["Si", 2.028, 4.032, 12.983], ["Si", 8.068, 3.991, 12.99], ["Si", 5.646, 5.142, 13.27], ["Si", 11.671, 5.211, 13.276], ["Ni", 15.901, 10.799, 13.288], ["Si", 9.273, 6.331, 13.524], ["Ni", 7.454, 11.989, 13.549], ["Si", 3.209, 6.362, 13.582], ["Ni", 5.06, 0.819, 13.772], ["Si", 12.875, 7.563, 13.799], ["Si", 6.848, 7.535, 13.863], ["Ni", 8.658, 1.966, 13.995], ["Si", 10.507, 8.743, 14.11], ["Si", 4.439, 8.721, 14.125], ["Ni", 12.283, 3.166, 14.208], ["Si", 14.09, 9.923, 14.395], ["Si", 8.074, 9.913, 14.403], ["Ni", 3.829, 4.29, 14.441], ["Si", 11.708, 11.094, 14.641], ["Ni", 7.458, 5.446, 14.701], ["Si", 5.647, 11.117, 14.704], ["Si", 15.294, 12.28, 14.942], ["Si", 9.276, 12.293, 14.943], ["Ni", 11.066, 6.667, 14.986], ["Si", 6.859, 1.11, 15.183], ["Si", 0.841, 1.144, 15.202], ["Ni", 14.652, 7.848, 15.281], ["Si", 10.476, 2.302, 15.405], ["Si", 4.45, 2.291, 15.432], ["Ni", 6.256, 9.038, 15.544]], "upper_crystal": {"fills_the_heights_above_A": 15.61, "vectors_A": [[12.0437, 0.0, 0.0], [-6.0219, 12.3411, 0.0], [3.6131, 1.1753, 0.2628]], "atoms_A": [["Ni", 0.234, -3.303, 15.544], ["Si", -1.573, -3.597, 14.099], ["Si", -5.186, -4.185, 11.208]]}}, "notes_on_the_results": {"doubts": ["In r²SCAN another form, within 0.04 J/m² of this one, resists 8% less."]}, "run_times": ["r²SCAN relaxation of the bulk, in our DFT code (3 atoms): 10 s on 16 vCPUs (AMD EPYC).", "search for the boundary's low forms, on the learned potentials PET-MAD-XS and PET-MAD, 5 runs: 8,756 to 8,817 s each on 32 vCPUs (Intel Xeon).", "anneals by molecular dynamics, and relaxations with a learned potential, and not DFT, 3 runs (345 to 366 atoms): 268 to 288 s each on one shared H100.", "r²SCAN relaxation of a form of the boundary, in our DFT code, 31 runs (345 to 366 atoms): 16 to 35 s each on one H100.", "r²SCAN single points of the grains' perfect crystals, in our DFT code, 2 runs (3 atoms): 7 to 12 s each on one H100.", "r²SCAN single point of the bicrystal, in our DFT code, 2 runs (345 to 351 atoms): 76 to 85 s each on one H100.", "PBEsol relaxation of the bulk, in our DFT code (3 atoms): 11 s on one H200.", "PBEsol single point of the bicrystal, in our DFT code (345 atoms): 46 s on one H100.", "PBEsol single points of the grains' perfect crystals, in our DFT code (3 atoms): 12 s on one H100.", "RPBE relaxation of the bulk, in our DFT code (3 atoms): 7 s on one H200.", "RPBE single point of the bicrystal, in our DFT code (345 atoms): 52 s on one H100.", "RPBE single points of the grains' perfect crystals, in our DFT code (3 atoms): 13 s on one H100.", "r²SCAN transmission in our DFT code, 2 runs (516 to 519 atoms): 570 to 610 s each on one H100.", "PBEsol transmission in our DFT code (516 atoms): 241 s on one H100.", "LAK transmission in our DFT code (516 atoms): 970 s on one H100."]}